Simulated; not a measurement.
{"formula": "Rb3Bi3NpS8", "space_group": "R-3m", "property": "band gap", "method": {"name": "HSE06, without phonons or spin–orbit coupling", "program": "dft", "known_error": "We have no test on such magnets, and in our tests on four magnetic dioxides of actinides HSE06 missed the measured gap by 0.3 eV on average."}, "notes": ["Whether the gap is direct is judged in the zone of the magnetic cell, which is twice as large as the crystal's primitive cell and folds its bands.", "HSE06 with spin–orbit coupling isn't set up here for magnets.", "Spin–orbit coupling, which is left out, splits a partly filled f shell, and may change this gap markedly.", "The remaining notes are on the crystal's structure and ground state.", "A partly filled 5f shell has several states in r²SCAN, and a calculation can end in one that is up to 0.1 eV per atom above the lowest, with another gap and another ranking of the magnetic orders.", "The ground state's moments on neptunium are the spins alone, without the orbital moments that spin–orbit coupling brings. The real moments on neptunium, and their order, may be quite different, or they may vanish.", "r²SCAN puts the filled 5f levels of neptunium too high and the empty ones too low, so the real gap may be much wider than r²SCAN's.", "r²SCAN+rVV10 can choose the wrong magnetic order, or give one to a crystal that really has none."], "caution": "The crystal's structure or ground state is in some doubt; see the notes after the results.", "values": {"band_gap_eV": 2.26, "gap_type": "indirect", "least_direct_gap_eV": 2.37, "band_gap_with_spin_orbit_eV": null}, "structure": {"cell": {"a": 8.164, "c": 23.319}, "sites": [["Rb", "9d", 0.5, 0, 0.5], ["Bi", "9e", 0.5, 0, 0], ["Np", "3a", 0, 0, 0], ["S", "6c", 0, 0, 0.2659], ["S", "18h", 0.1599, 0.8401, 0.0642]], "relaxed_in": "r²SCAN+rVV10", "starting_structure": "a calculated one from the Alexandria database"}, "ground_state": {"method": "r²SCAN+rVV10", "program": "dft", "energy_above_hull_meV_per_atom": 0, "band_gap_eV": 1.45, "band_gap_with_spin_orbit_eV": 1.08, "magnetic_order": "antiferromagnetic", "kind_of_order_is_decided_in_this_method": false}, "notes_on_the_results": {"notes": ["The remaining notes are on the crystal's structure and ground state.", "The magnetic order is undecided, since the orders that were compared may have ended in different structures or states.", "The ground state's band edges weren't searched for again with spin–orbit coupling, so its gap with that may be too wide."]}, "run_times": {"this_property": ["HSE06 single point with band energies, 2 runs (30 atoms, 8 k-points, bands at 4 k-points, spin-polarised): 9.8 to 10 min each on 32 vCPUs (AMD EPYC).", "PBEsol+U single point, 2 runs (30 atoms, 4 k-points, spin-polarised): 24 to 37 s each on 4 vCPUs (AMD EPYC).", "PBEsol+U search for the lowest filling of the orbitals (30 atoms, 4 k-points, spin-polarised, light settings): 5.7 min on 4 vCPUs (AMD EPYC).", "Together these used 11 vCPU-hours."]}}